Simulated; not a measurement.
{"formula": "RbScSn2F8", "space_group": "P-1", "property": "effective masses", "method": {"name": "r²SCAN without spin–orbit coupling or phonons, as the bare bands' conductivity masses, averaged over each edge's carriers at 300 K", "program": "The DFT code and BoltzTraP2 26.3.1", "known_error": "In our tests against HSE06 with spin–orbit coupling, r²SCAN's mean masses were 8% off for the electrons of 12 semiconductors and 13% off for the holes of nine, which were mostly too light."}, "notes": ["A carrier's mass is the harmonic mean over directions.", "The distance to the next band is the least at one k-point, among the states within 0.1 eV of the edge.", "Coordinates of k are in the reciprocal axes of the conventional cell.", "The remaining notes are on the crystal's structure and ground state.", "The gap of a halide in r²SCAN is typically 25 to 35% too narrow, by our tests."], "caution": "The crystal's structure or ground state is in some doubt; see the notes after the results.", "structure": {"cell": {"a": 5.5, "b": 5.159, "c": 7.46, "alpha": 85.3, "beta": 93.13, "gamma": 85.4}, "sites": [["Rb", "1a", 0, 0, 0], ["Sc", "1b", 0, 0, 0.5], ["Sn", "2i", 0.4661, 0.4936, 0.269], ["F", "2i", 0.0792, 0.7084, 0.3464], ["F", "2i", 0.2537, 0.849, 0.701], ["F", "2i", 0.2618, 0.1827, 0.3688], ["F", "2i", 0.2887, 0.4179, 0.0335]], "relaxed_in": "r²SCAN", "starting_structure": "a calculated one from the Alexandria database"}, "values": {"electron_mass_mₑ": 0.8, "electron_masses_by_direction_mₑ": {"at 6° from the normal to the ab plane": 0.39, "at 13° from [110]": 1.6, "at 17° from [1−10]": 1.8}, "electron_density_of_states_mass_mₑ": 1.0, "effective_density_of_conduction_states_at_300_K_per_cm3": 2.5e+19, "conduction_bottom_at": "Γ", "distance_to_the_next_conduction_band_eV": 1.05, "hole_mass_mₑ": 1.4, "hole_masses_by_direction_mₑ": {"at 3° from c": 0.67, "at 15° from a": 2.4, "at 14° from the normal to the ac plane": 4.4}, "hole_density_of_states_mass_mₑ": 1.8, "effective_density_of_valence_states_at_300_K_per_cm3": 6e+19, "valence_top_at": "zone-boundary point k = (0.5, 0.5, 0)", "distance_to_the_next_valence_band_eV": 1.27}, "ground_state": {"method": "r²SCAN", "program": "dft", "energy_above_hull_meV_per_atom": 47, "magnetic_order": "none"}, "notes_on_the_results": {"notes": ["The remaining notes are on the crystal's structure and ground state.", "The crystal's relaxation moved far from the starting structure."]}, "run_times": {"this_property": ["r²SCAN single point with band energies, 5 runs (12 atoms, 60 k-points): from 8 s (bands at 136 k-points) to 19 s (bands at 297 k-points) on 16 vCPUs (Intel Xeon), summing to 68 s.", "BoltzTraP2, band interpolation and Boltzmann transport (12 atoms, 2 bands, 654 irreducible k-points): 10 s on 4 vCPUs (AMD EPYC).", "Together these used 19 vCPU-minutes."]}}